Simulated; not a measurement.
{"material": "amorphous La₂O₃", "defect": "interstitial K", "method": "These results are calculated by density functional theory, in the hybrid HSE06 unless a key names another functional. The film is modelled by 6 periodic cells, with no surface, which were chosen from 9 for a low energy and a wide gap. First the learned potential PET-MAD-S 1.6 quenched them from the melt at about 400 K/ps, with springs to keep hot anions from pairing. r²SCAN then aged each by keeping whichever of over 100 local disturbances lowered it, and r²SCAN+rVV10 relaxed it to zero stress. Plain r²SCAN then relaxed its atoms once more. Each site is a random hollow of a cell. The film only relaxes about the defect, and isn't melted or annealed with it, so an impurity that was there during growth may be bonded otherwise. The search can move the defect by a bond or more, and to another place at each charge. Our plane-wave PAW DFT code relaxed each charge at fixed volume and spin, first in r²SCAN (500 eV) from distorted starts and from the neighbouring charges' structures, and then in HSE06 (450 eV) from the best of those, at Γ. Spin–orbit coupling and zero-point motion are left out. Charged cells have Kumagai and Oba's correction, and vertical levels that of Gake et al., both in our own code, with the film's dielectric constants from perturbation theory in r²SCAN, at Γ in one to three of its cells.", "known_error": "In our tests, mostly on vacancies, H and main-group guests in oxides and nitrides, a site's thermodynamic level in HSE06 moved by 0.05 eV in VASP at the same structures (root mean square), by 0.2 in a cell four times as large, and by 0.2 with 60% more starts, which moved a mean of six sites by 0.1. Most hardly moved, and a few by 1 eV or more. Those starts moved HSE06's vertical levels by 0.4 eV, and formation energies in both HSE06 and r²SCAN by 0.2, apart from two sites in Si₃N₄. Where we compared them, HSE06's gaps of such cells lay from about 1.5 eV under measured ones (SiO₂ and AlN) to about 1 over (Nb₂O₅), so whether a level near an edge is in a real film's gap isn't settled.", "check_against_measurements": "In HSE06, eleven vertical levels in amorphous oxides were 0.9 eV from measured absorption, photoemission and detrapping energies (root mean square), which misses our bar of 0.6, though an absorption also has the attraction that these leave out. The error in a change was 1.2 eV, against 2.1 for predicting none. HSE06's thermodynamic levels in two silicate glasses failed against redox potentials in melts: under 80% of pairs were in order, and changes were worse than predicting none. A melt compensates each charge and these cells don't, and the errors follow the defect's charge, by about 1 eV for each unit.", "definitions": "A level is the Fermi level at which two relaxed charges are equal in energy, whatever barrier lies between them. A vertical level keeps the atoms of its first charge, and has no attraction between electron and hole. Each method's edges are its own highest filled and lowest empty levels of the same cell with nothing added. They can be tail states, and they and the film's own traps can lie on the miscoordinated atoms that a fast quench leaves. U is the level at which a charge gains an electron less that at which it loses one. It is given only at sites where every carrier is on or beside the defect, and the spin on the K changes in both steps with no bond between anions made or broken, so its mean needn't be the difference of the mean levels. A carrier counts as spread if under about half of it lies in a sphere of 15 atoms' volume. So small a cell can't hold a shallow, hydrogen-like state. A state with no unpaired electron is spin-restricted. Each method has its own state of each charge, which is the lowest that it found, except that one with a spread carrier has to be 0.7 eV lower to count, and one with a carrier trapped elsewhere 0.5 eV. Charges that weren't tried can be lower, as the film itself can trap further carriers. A bond is any contact within 0.45 Å of the covalent radii's sum that no third atom bridges at over 80°. Formation energies have the Fermi level at the method's own valence edge, and exchange atoms with bcc K. They leave out what the glass itself gained, where undoing the defect shows a gain. If the K held all the change, its formal valence would be the charge. An atom's spin or share is that in its Voronoi cell.", "charges_tried": ["+1", "0"], "site": "5 of 6", "place_angstrom": [8.49, 12.15, 0.46], "the_host_cells_atoms_by_number_of_bonds_in_r2scan": {"La": {"5": 8, "6": 17, "7": 15, "8": 2}, "O": {"3": 3, "4": 47, "5": 12, "6": 1}}, "structure_before_relaxing_made_from_the_r2scan_host": {"lattice_angstrom": [[12.421, 0.421, 0.186], [0.425, 12.312, 0.241], [0.185, 0.238, 12.143]], "positions_angstrom": {"La1": [4.16, 7.69, 5.84], "La2": [9.65, 11.9, 9.86], "La3": [10.95, 7.91, 4.19], "La4": [7.41, 8.99, 4.88], "La5": [1.46, 9.87, 4.12], "La6": [0.98, 8.54, 7.6], "La7": [1.62, 6.64, 2.17], "La8": [3.49, 9.17, 10.96], "La9": [10.35, 8.55, 9.67], "La10": [2.48, 11.75, 0.96], "La11": [3.89, 10.97, 7.68], "La12": [0.43, 1.17, 6.45], "La13": [2.88, 1.97, 9.9], "La14": [11.09, 0.85, 3.43], "La15": [5.96, 11.67, 10.76], "La16": [8.38, 11.49, 2.75], "La17": [4.83, 6.02, 12.04], "La18": [8.47, 5.75, 6.68], "La19": [6.52, 2.39, 9.13], "La20": [6.88, 8.6, 8.55], "La21": [10.77, 6.17, 0.32], "La22": [4.8, 8.68, 2.32], "La23": [4.47, 5.54, 8.35], "La24": [11.04, 4.44, 4.1], "La25": [4.81, 12.5, 3.65], "La26": [1.34, 4.95, 6.2], "La27": [11.62, 10.38, 1.04], "La28": [1.58, 5.58, 10.2], "La29": [1.01, 11.6, 9.94], "La30": [7.2, 2.44, 3.92], "La31": [7.65, 8.65, 12.23], "La32": [7.83, 6.08, 2.73], "La33": [10.48, 10.85, 6.29], "La34": [9.29, 2.31, 6.63], "La35": [1.57, 3.12, 1.08], "La36": [8.09, 5.39, 10.48], "La37": [11.13, 4.41, 8.86], "La38": [4.08, 2.4, 6.28], "La39": [5.24, 2.47, 0.69], "La40": [7.07, 12.0, 6.69], "La41": [11.02, 2.14, 12.18], "La42": [4.62, 4.96, 3.65], "O43": [3.0, 7.71, 3.79], "O44": [6.21, 4.19, 10.94], "O45": [0.93, 1.55, 11.61], "O46": [8.65, 6.51, 12.48], "O47": [6.22, 6.57, 7.38], "O48": [10.91, 5.13, 6.61], "O49": [0.17, 11.58, 5.33], "O50": [8.94, 6.93, 8.77], "O51": [10.26, 6.12, 2.58], "O52": [5.58, 9.43, 6.55], "O53": [8.47, 3.92, 8.38], "O54": [4.4, 3.28, 8.46], "O55": [2.92, 3.92, 11.28], "O56": [3.86, 4.99, 5.91], "O57": [12.84, 6.0, 4.26], "O58": [6.54, 7.21, 10.6], "O59": [2.16, 9.82, 9.03], "O60": [6.74, 2.1, 6.32], "O61": [6.37, 0.97, 2.03], "O62": [1.81, 2.81, 5.64], "O63": [5.86, 7.16, 4.21], "O64": [1.36, 10.24, 11.85], "O65": [5.23, 9.75, 0.22], "O66": [5.13, 9.86, 9.39], "O67": [8.86, 0.67, 4.42], "O68": [4.46, 12.48, 5.9], "O69": [12.52, 8.84, 2.68], "O70": [11.47, 10.37, 8.65], "O71": [3.43, 11.86, 10.85], "O72": [0.65, 5.27, 0.39], "O73": [5.96, 6.87, 1.39], "O74": [3.56, 6.82, 10.21], "O75": [2.58, 9.47, 6.21], "O76": [9.76, 10.01, 4.17], "O77": [1.96, 0.55, 8.1], "O78": [4.83, 2.62, 4.08], "O79": [1.05, 4.01, 8.54], "O80": [11.15, 2.11, 8.19], "O81": [6.52, 4.14, 2.39], "O82": [6.75, 11.35, 4.43], "O83": [8.04, 13.15, 10.68], "O84": [10.39, 4.28, 11.19], "O85": [0.61, 11.32, 2.32], "O86": [4.95, 1.61, 10.93], "O87": [12.11, 9.07, 5.85], "O88": [11.63, 2.87, 2.13], "O89": [8.2, 9.97, 10.22], "O90": [8.64, 4.17, 4.69], "O91": [7.45, 9.22, 2.36], "O92": [10.29, 12.47, 1.75], "O93": [10.29, 8.6, -0.15], "O94": [3.28, 4.7, 1.86], "O95": [2.38, 6.64, 7.57], "O96": [11.16, 2.42, 5.19], "O97": [3.21, 1.4, 1.52], "O98": [11.44, 12.35, 11.29], "O99": [5.79, 12.6, 8.54], "O100": [9.22, 12.53, 7.67], "O101": [3.27, 7.61, 0.82], "O102": [3.46, 10.71, 2.91], "O103": [8.82, 7.14, 4.86], "O104": [11.84, 6.82, 9.96], "O105": [8.43, 9.8, 6.94], "K106": [8.49, 12.15, 0.46]}}, "gap_in_hse06_ev": 4.7, "gap_in_r2scan_ev": 3.69, "levels": [{"charges": "+1/0", "above_valence_edge_in_hse06_ev": 4.11, "below_conduction_edge_in_hse06_ev": 0.59, "above_valence_edge_in_r2scan_ev": 3.33, "notes_on_hse06": ["Here a carrier lies mainly on the film's atoms beyond the defect's first neighbours at charge 0, in a trap that the film has anyway or that the defect made."]}], "states_in_hse06": [{"charge": "+1", "unpaired_electrons": 0, "lowest_of_the_charges_tried_at_fermi_levels": "below 4.11 eV", "formation_energy_in_r2scan_ev": -2.57, "correction_included_in_hse06_ev": 0.19, "bonds_of_the_added_K": "O at 2.63, O at 2.69, O at 2.84, O at 2.85, O at 2.95 Å", "unpaired_electrons_tried_in_either_method": [0], "starts": {"HSE06": 1, "r²SCAN": 7}, "largest_force_ev_per_angstrom": 0.027, "relaxed_positions_of_atoms_that_moved_over_0.15_angstrom": {"La39": [4.96, 2.53, 0.79], "La41": [11.24, 2.07, 12.16], "O44": [6.33, 4.13, 11.09], "O84": [10.33, 4.11, 11.25], "O92": [10.2, 12.62, 1.69], "O104": [11.78, 6.67, 10.09], "K106": [8.43, 14.53, 0.53]}}, {"charge": "0", "unpaired_electrons": 1, "carriers": "some trapped elsewhere in the film", "lowest_of_the_charges_tried_at_fermi_levels": "above 4.11 eV", "formation_energy_in_r2scan_ev": 0.76, "bonds_of_the_added_K": "O at 2.57, O at 2.66, O at 2.68, O at 2.84, O at 2.98 Å", "atoms_with_most_spin": [{"atom": "La16", "spin": 0.23, "from_the_added_atom_angstrom": 3.7, "bonds": "O at 2.34, O at 2.42, O at 2.43, O at 2.53, O at 2.54, O at 2.79 Å"}, {"atom": "La31", "spin": 0.15, "from_the_added_atom_angstrom": 6.0, "bonds": "O at 2.39, O at 2.43, O at 2.47, O at 2.52, O at 2.53, O at 2.55 Å"}], "other_minima": [{"uncorrected_energy_over_this_in_hse06_ev": 0.11, "unpaired_electrons": 1}], "unpaired_electrons_tried_in_either_method": [1], "starts": {"HSE06": 3, "r²SCAN": 14}, "largest_force_ev_per_angstrom": 0.008, "relaxed_positions_of_atoms_that_moved_over_0.15_angstrom": {"La39": [4.96, 2.55, 0.79], "La41": [11.23, 2.11, 12.23], "O44": [6.33, 4.15, 11.1], "O67": [8.87, 0.67, 4.59], "O84": [10.3, 4.11, 11.27], "O89": [8.39, 9.77, 10.11], "O90": [8.69, 4.08, 4.84], "O92": [10.09, 12.9, 1.8], "O93": [10.61, 8.45, -0.19], "O104": [11.77, 6.56, 10.04], "K106": [8.39, 14.43, 0.44]}}]}